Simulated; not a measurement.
{"formula": "PdCuAg2", "space_group": "Pmma", "property": "relaxed structure and formation energy", "method": {"name": "r²SCAN", "program": "dft", "known_error": "On alloys and other crystals with few anions or none in our tests, it missed measured formation enthalpies by 0.05 eV per atom and volumes by 1.5% on average. Its competing phases and elements may have used any of our builds. Put on one zero, their energies agreed within 0.13 meV per atom in nine of ten, but about one magnetic run in fifty ended in another state."}, "notes": ["A learned potential took the relaxation's first steps, and DFT finished it. No distortion of lower symmetry was looked for, except any that an order of spins or orbitals brings, so the crystal may be unstable against one.", "The hull is built from a list of measured and predicted phases of these elements, in the same method. Most of those were relaxed by a learned potential and then loosely by DFT, which in a few left the potential's cell as it was.", "In our tests the cohesive energies of 22 transition metals missed by 0.4 eV per atom on average, and a compound carries its elements' errors in proportion.", "The states at the Fermi level are averaged over about 0.1 eV.", "A label such as Ag1 counts that element's sites, in the structure's order.", "The formation energy is relative to fcc Pd (ferromagnetic in r²SCAN, unlike the real metal; the moments lower that metal by about 10 meV per Pd atom), fcc Cu and fcc Ag.", "Our list of phases has no other structure of this formula, so none was compared."], "values": {"formation_energy_eV_per_atom": -0.026, "energy_above_hull_meV_per_atom": 58, "cohesive_energy_eV_per_atom": 3.46, "band_gap_eV": 0.0, "states_at_fermi_level_per_eV_per_atom": 0.26, "unenhanced_sommerfeld_coefficient_mJ_per_K2_per_mol_of_atoms": 0.6, "density_g_per_cm3": 10.49, "volume_Å3_per_atom": 15.27, "magnetic_order": "none", "dimensions_of_bonding": 3, "is_polar": false, "nearest_neighbours_Å": {"Pd–Cu": 2.6, "Cu–Ag": 2.75, "Pd–Ag": 2.77}, "neighbours": {"Pd": "6 Cu (2 at 2.60 and 4 at 2.77 Å), 2 Pd at 2.71 Å and 4 Ag (2 at 2.77 and 2 at 2.82 Å) [cuboctahedron]", "Cu": "6 Pd (2 at 2.60 and 4 at 2.77 Å), 2 Cu at 2.68 Å and 4 Ag (2 at 2.75 and 2 at 2.87 Å) [cuboctahedron]", "Ag1": "2 Cu at 2.75 Å, 8 Ag (4 at 2.77, 2 at 2.90 and 2 at 3.01 Å) and 2 Pd at 2.82 Å [cuboctahedron]", "Ag2": "2 Pd at 2.77 Å, 8 Ag (4 at 2.77, 2 at 2.90 and 2 at 2.95 Å) and 2 Cu at 2.87 Å [cuboctahedron]"}, "lowest_mixture_of_other_formulas": [{"formula": "PdAg3", "space_group": "P4/mmm", "share_of_atoms": 0.667, "formation_energy_eV_per_atom": -0.075, "structure_is_by_analogy": true}, {"formula": "PdCu3", "space_group": "P4/mmm", "share_of_atoms": 0.333, "formation_energy_eV_per_atom": -0.102, "structure_is_from": "the Materials Project"}], "energy_above_that_mixture_meV_per_atom": 58}, "structure": {"cell": {"a": 4.034, "b": 3.786, "c": 7.996}, "sites": [["Pd", "2e", 0.25, 0, 0.1131], ["Cu", "2f", 0.25, 0.5, 0.8897], ["Ag", "2e", 0.25, 0, 0.6396], ["Ag", "2f", 0.25, 0.5, 0.3652]], "relaxed_in": "r²SCAN", "before_relaxation": {"source": "a calculated one from the Alexandria database", "space_group": "Pmma", "cell": {"a": 4.098, "b": 3.85, "c": 8.057}, "sites": [["Pd", "2e", 0.25, 0, 0.1127], ["Cu", "2f", 0.25, 0.5, 0.8891], ["Ag", "2e", 0.25, 0, 0.6391], ["Ag", "2f", 0.25, 0.5, 0.365]]}}, "notes_on_the_results": {"notes": ["No lower state came from starting with parallel spins."]}, "run_times": {"relaxation_and_ground_state": ["The learned potential PET-MAD, first guess at the structure, which DFT may not use (8 atoms): 14 s on 4 vCPUs (AMD EPYC).", "r²SCAN single point, 5 runs (8 atoms): from 10 s (252 k-points, light settings) to 24 s (672 k-points) on 4 vCPUs (AMD EPYC), summing to 80 s.", "r²SCAN relaxation, 2 runs (8 atoms, 6 steps): 11 s (294 k-points) and 17 s (672 k-points) on 16 vCPUs (AMD EPYC).", "r²SCAN single point with band energies (8 atoms, 392 k-points, bands at 318 k-points): 15 s on 16 vCPUs (AMD EPYC).", "Together these used 18 vCPU-minutes."]}}